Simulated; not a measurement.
{"formula": "Ba2SmCu3O6", "space_group": "P4/mmm", "property": "surface energy and work function", "of": {"face": "(0 0 1)", "terminations": ["Ba, with O at 0.49 Å beneath it as cut", "Cu, with 2 O at 0.18 Å beneath it as cut"]}, "method": {"name": "r²SCAN on a slab", "program": "our DFT code", "known_error": "In our r²SCAN tests on four faces of Fe and Ni, work functions were 0.25 to 1.0 eV too low, and Fe's mean surface energy matched measurement; other magnets' are untested."}, "notes": ["The slab was started in the crystal's magnetic order, and no other was tried at the face.", "The surface stress is rough: in our test on one face of a metal, it went from 0.8 to 1.9 N/m with the mesh and the thickness.", "The moments are sizes, for each element's outermost atoms, however deep those lie. Each is within a sphere whose radius is about 0.4 of its atom's shortest bond, so a change in that bond at the face changes the value by that alone.", "The cut breaks 26.7 Ba–O (2.91 Å) and 6.7 Cu–O (2.49 Å) bonds per nm², for the two new faces together.", "The slab's two sides differ, so its energy and stress are their means, and any pair of numbers is in the order of the terminations.", "The slab is bare and stoichiometric. A learned potential (PET-OMat) chose its cut and starting positions, from which r²SCAN relaxed it, with its middle held. A reconstruction may have been missed, and no other thickness was tried.", "The remaining notes are on the crystal's structure and ground state.", "Sm is calculated as trivalent, with its 4f electrons held in the core, so their moment and levels are left out. Its PAW file is pslibrary's, regenerated with an added f projector that was set by agreement with VASP.", "r²SCAN can choose the wrong magnetic order, or give one to a crystal that really has none."], "caution": "The crystal's structure or ground state is in some doubt; see the notes after the results.", "structure": {"cell": {"a": 3.871, "c": 11.91}, "sites": [["Ba", "2g", 0, 0, 0.3079], ["Sm", "1a", 0, 0, 0], ["Cu", "1d", 0.5, 0.5, 0.5], ["Cu", "2h", 0.5, 0.5, 0.1403], ["O", "2h", 0.5, 0.5, 0.3491], ["O", "4i", 0, 0.5, 0.1254]], "relaxed_in": "r²SCAN", "starting_structure": "a calculated one from the Materials Project", "slab": {"atoms": 24, "thickness_A": 11.9, "surface_cell": {"a": 5.47, "b": 5.47, "gamma": 90.0}}}, "values": {"mean_surface_energy_J_per_m2": 1.31, "work_function_eV": [2.69, 5.78], "mean_tensile_surface_stress_averaged_over_directions_N_per_m": 1.7, "outer_atoms_move_out_from_slab_middle_A": [{"Ba": -0.23}, {"Cu": 0.07}], "moment_within_spheres_of_topmost_atoms_μB": [{"Cu": 0.01}, {"Cu": 0.33}], "their_moment_within_spheres_in_the_crystal_μB": [{"Cu": 0.0}, {"Cu": 0.5}]}, "ground_state": {"method": "r²SCAN", "program": "our DFT code", "energy_above_hull_meV_per_atom": 0, "magnetic_order_without_4f_moments": "antiferromagnetic"}, "notes_on_the_results": {"notes": ["The remaining notes are on the crystal's structure and ground state.", "Without a U, the gap in r²SCAN of a compound with moments on an open d shell can be several times too narrow."]}, "run_times": {"this_property": ["The learned potential PET-OMat, first guess at the structure, which DFT may not use (24 atoms): 13 s on 4 vCPUs (AMD EPYC).", "The learned potential PET-OMat, screening and relaxations of candidate slabs, 4 runs: from 73 s (at most 96 atoms, 1 face) to 4.0 min (at most 135 atoms, 1 face) on 16 vCPUs, summing to 9.4 min.", "Our DFT code, r²SCAN relaxation in a fixed cell, 4 runs (spin-polarised, cell with vacuum): from 87 s (24 atoms, 49 k-points, 5 steps) to 18 min (72 atoms, 20 k-points, 10 steps) on 16 vCPUs (Intel Xeon), summing to 35 min.", "Our DFT code, r²SCAN single point, 6 runs (spin-polarised): from 97 s (24 atoms, 600 k-points) to 10 min (72 atoms, 35 k-points, cell with vacuum) on 16 vCPUs, summing to 29 min.", "Together these used 20 vCPU-hours.", "These runs were for 3 cuts of its faces together."]}}